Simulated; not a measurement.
{"formula": "WMo3Te4Se4", "space_group": "P3m1", "property": "spin–orbit splittings at the band edges", "method": {"name": "r²SCAN with spin–orbit coupling", "program": "dft", "known_error": "In our tests on 11 semiconductors with no atom heavier than tellurium, r²SCAN's split-off energies were typically 5% under the measured ones (in Carrier and Wei, arXiv:cond-mat/0403409), while its gaps are usually too narrow, and its spin splittings have had only one test against measurement (Sakano et al., arXiv:1205.3005)."}, "notes": ["The bands, and so the gap, were made self-consistent with spin–orbit coupling, with no atom moved.", "The remaining notes are on the crystal's structure and ground state.", "Without spin–orbit coupling, a narrow gap in r²SCAN+rVV10 of a compound of Sb, Te, Hg or Tl can be too wide as well as too narrow."], "values": {"r²SCAN_gap_without_the_coupling_eV": 0.49, "r²SCAN_gap_with_the_coupling_eV": 0.42, "valence_top_at": "K", "conduction_bottom_at": "K", "valence_spin_splitting_meV": 5, "conduction_spin_splitting_meV": 18}, "structure": {"cell": {"a": 3.415, "c": 27.369}, "sites": [["W", "1a", 0, 0, 0], ["Mo", "1a", 0, 0, 0.4856], ["Mo", "1b", "1/3", "2/3", 0.2362], ["Mo", "1b", "1/3", "2/3", 0.7497], ["Te", "1a", 0, 0, 0.6823], ["Te", "1a", 0, 0, 0.817], ["Te", "1b", "1/3", "2/3", 0.4182], ["Te", "1b", "1/3", "2/3", 0.5529], ["Se", "1a", 0, 0, 0.1769], ["Se", "1a", 0, 0, 0.2955], ["Se", "1b", "1/3", "2/3", 0.0594], ["Se", "1b", "1/3", "2/3", 0.9406]], "relaxed_in": "r²SCAN+rVV10", "starting_structure": "a calculated one from the Alexandria database"}, "ground_state": {"method": "r²SCAN+rVV10", "program": "dft", "energy_above_hull_meV_per_atom": 33, "magnetic_order": "none"}, "notes_on_the_results": {"notes": ["Without the coupling, neither edge is a threefold level that lies clear of the other bands, so no split-off energy is given.", "Spins at the valence edge: the band's two branches lie 5.5 meV apart. The edge is a valley away from the k-points at which time reversal makes them meet, so it has no linear coefficient.", "Spins at the conduction edge: the band's two branches lie 18 meV apart, with their spins along [0 0 1]. The edge is a valley away from the k-points at which time reversal makes them meet, so it has no linear coefficient."]}, "run_times": {"this_property": ["r²SCAN single point, 2 runs (12 atoms): 13 s (49 k-points) and 24 s (144 k-points) on 4 vCPUs (AMD EPYC).", "r²SCAN single point with band energies (12 atoms, 144 k-points, bands at 65 k-points): 17 s on 16 vCPUs (AMD EPYC).", "r²SCAN single point with band energies (12 atoms, 144 k-points, bands at 24 k-points): 35 s on 4 vCPUs (AMD EPYC).", "r²SCAN+SOC single point with band energies (12 atoms, 64 k-points, with a search for the band edges over many further k-points): 49 s on 16 vCPUs (AMD EPYC).", "Together these used 22 vCPU-minutes."]}}